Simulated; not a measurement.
{"formula": "Rb2Ce2MnSe6", "space_group": "C2/m", "property": "effective masses", "method": {"name": "r²SCAN+rVV10 without spin–orbit coupling or phonons, as the bare bands' conductivity masses, averaged over each edge's carriers at 300 K", "program": "The DFT code and BoltzTraP2 26.3.1"}, "notes": ["A carrier's mass is the harmonic mean over directions.", "The distance to the next band is the least at one k-point, among the states within 0.1 eV of the edge.", "A density-of-states mass is that of one band with both spins which would hold as many carriers.", "The moments are held in their order, which a real crystal may have lost at 300 K. Another order, even of nearly the same energy, can halve or double a heavy mass.", "Values are capped at 50 mₑ. A heavier mass is only rough, and the interpolation's noise can make it far too light.", "Coordinates of k are in the reciprocal axes of the conventional cell.", "The remaining notes are on the crystal's structure and ground state.", "r²SCAN leaves the 4f electron of trivalent Ce at the Fermi level, which can make an insulator a metal. A partly filled 4f shell has several states in r²SCAN, and a calculation can end in one that is up to 0.1 eV per atom above the lowest.", "Without a U, the gap in r²SCAN+rVV10 of a compound with moments on an open d shell can be several times too narrow.", "r²SCAN+rVV10 can choose the wrong magnetic order, or give one to a crystal that really has none."], "caution": "Some of these results are doubtful; see the notes after them.", "values": {"electron_mass_mₑ": "over 50", "electron_masses_by_direction_mₑ": {"along b": "over 50", "along a": "over 50", "normal to the ab plane": "over 50"}, "electron_density_of_states_mass_mₑ": 18, "effective_density_of_conduction_states_at_300_K_per_cm3": 1.9e+21, "conduction_bottom_at": "zone-boundary point k = (0, 0, 0.5)", "distance_to_the_next_conduction_band_of_its_spin_eV": 0.0, "distance_to_the_conduction_bottom_of_the_other_spin_eV": 0.11, "hole_mass_mₑ": 17, "hole_masses_by_direction_mₑ": {"along b": 10, "at 12° from a": 15, "at 12° from the normal to the ab plane": "over 50"}, "hole_density_of_states_mass_mₑ": 11, "effective_density_of_valence_states_at_300_K_per_cm3": 9.2e+20, "valence_top_at": "Γ", "distance_to_the_next_valence_band_of_its_spin_eV": 0.05, "distance_to_the_valence_top_of_the_other_spin_eV": 0.64}, "structure": {"cell": {"a": 7.137, "b": 12.295, "c": 8.38, "beta": 106.5}, "sites": [["Rb", "4g", 0, 0.1672, 0], ["Ce", "4h", 0, 0.3333, 0.5], ["Mn", "2c", 0, 0, 0.5], ["Se", "4i", 0.2576, 0, 0.3112], ["Se", "8j", 0.227, 0.1619, 0.6912]], "relaxed_in": "r²SCAN+rVV10", "starting_structure": "a calculated one from the Alexandria database"}, "ground_state": {"method": "r²SCAN+rVV10", "program": "dft", "energy_above_hull_meV_per_atom": 86, "magnetic_order": "ferromagnetic", "kind_of_order_is_decided_in_this_method": false}, "notes_on_the_results": {"notes": ["The conduction band comes within 0.02 eV of its bottom at Γ too.", "Electrons, whose edge lies at the zone-boundary point k = (0, 0, 0.5): 75 mₑ along b, 75 along a and 3200 normal to the ab plane, with a harmonic mean of 110. Their band comes within 0.02 eV of that edge at Γ, where the gap counts as direct. Their density-of-states mass, that of one band with both spins which would hold as many carriers as all their valleys do, is 17.8 mₑ. At the edge's own wavevector, the next band of its spin lies 0.06 eV higher. Among the states within 0.1 eV of the edge, that vertical distance falls to zero. The other spin's edge lies about 0.11 eV higher.", "Holes, whose edge lies at Γ: 10.5 mₑ along b, 14.6 at 12° from a and 69 at 12° from the normal to the ab plane, with a harmonic mean of 16.9. Their density-of-states mass, that of one band with both spins which would hold as many carriers as all their valleys do, is 11.0 mₑ. At the edge's own wavevector, the next band of its spin lies 0.11 eV lower. Among the states within 0.1 eV of the edge, that vertical distance falls to about 0.05 eV. The other spin's edge lies about 0.64 eV lower.", "The gap of these bands, 0.59 eV, is well under HSE06's, 1.41, so their edges may be other states than the real ones, or have other shapes.", "The real crystal may be a metal, without these band edges.", "The conduction band may be cerium's 4f, which r²SCAN misplaces.", "The remaining notes are on the crystal's structure and ground state.", "The magnetic order is undecided, since the lowest states are too close to rank with confidence.", "Its Ce comes out tetravalent, with no moment, which is doubtful in a compound without N, O, F or Cl: in our tests Ce was trivalent in all 30 such compounds that had a gap and a measured structure, though most of their formulas ask for that. So the real crystal, if it exists, may have moments on Ce, and then a narrower gap or none, whatever the method's usual error."], "on_the_method": {"known_error": "We have no test on magnets or on bands as narrow as its electrons' and holes', whose masses depend strongly on the functional, and whose real carriers often hop as small polarons."}}, "run_times": {"this_property": ["r²SCAN+rVV10 single point with band energies, 4 runs (11 atoms, 108 k-points, spin-polarised): from 40 s (bands at 55 k-points) to 1.7 min (bands at 196 k-points) on 16 vCPUs (Intel Xeon), summing to 5.5 min.", "BoltzTraP2, band interpolation and Boltzmann transport (11 atoms, 27 bands, 215 irreducible k-points): 7 s on 4 vCPUs (AMD EPYC).", "Together these used 89 vCPU-minutes."]}}